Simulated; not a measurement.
{"formula": "Sr2GaSbO6", "space_group": "Fm-3m", "property": "Seebeck coefficient against doping and temperature", "of": {"carriers": "holes"}, "method": {"name": "Boltzmann equation at a constant relaxation time, on r²SCAN's bands with spin–orbit coupling", "program": "The DFT code and BoltzTraP2 26.3.1", "known_error": "In our only tests with gaps over 1 eV in r²SCAN, on three oxides and TiCoSb, whose gaps reach 2.2 eV, it fell short of all 14 measured coefficients, typically by a third."}, "notes": ["BoltzTraP2 interpolated the bands from 66 k-points that symmetry leaves distinct, and misses further points near the edges by about 1 meV.", "Each mass is that of one parabolic band with as many holes and the same conductivity or Seebeck coefficient.", "While one sign of carrier conducts, the coefficient depends on how the relaxation time changes with energy, and not on its length. The second set of values has scattering in proportion to the density of states, which in doped crystals missed measurements by more, nearly always falling short, and sometimes had the wrong sign.", "Doping only moves the Fermi level in the static crystal's bands, which is crude at 10²¹ per cm³. Phonon drag and polarons are left out, and whether the crystal can be so doped or so heated isn't calculated.", "The remaining notes are on the crystal's structure and ground state.", "A real form can lie above another if it is made at high pressure or temperature. DFT can also misrank two forms, as r²SCAN puts rutile above anatase, and hcp Co above bcc.", "The gap in r²SCAN is typically 20 to 30% too narrow, by our tests."], "caution": "Some of these results are doubtful; see the notes after them.", "structure": {"cell": {"a": 7.875}, "sites": [["Sr", "8c", 0.25, 0.25, 0.25], ["Ga", "4a", 0, 0, 0], ["Sb", "4b", 0.5, 0.5, 0.5], ["O", "24e", 0.2501, 0, 0]], "relaxed_in": "r²SCAN", "starting_structure": "a calculated one from the Materials Project"}, "values": {"net_doping_per_cm3": [1e+18, 1e+19, 1e+20, 1e+21], "seebeck_coefficient_microvolt_per_K": {"300 K": [711, 513, 318, 142], "600 K": [796, 598, 400, 207], "900 K": [834, 636, 438, 241]}, "seebeck_coefficient_with_scattering_by_density_of_states_microvolt_per_K": {"300 K": [637, 440, 250, 105], "600 K": [752, 554, 358, 177], "900 K": [804, 606, 408, 216]}, "conductivity_over_relaxation_time_1e18_per_ohm_m_s": {"300 K": [0.016, 0.16, 1.6, 15], "600 K": [0.015, 0.15, 1.5, 15], "900 K": [0.014, 0.14, 1.4, 14]}, "fermi_level_below_the_valence_band_top_eV": {"300 K": [-0.14, -0.08, -0.02, 0.06], "600 K": [-0.35, -0.23, -0.11, 0.03], "900 K": [-0.57, -0.39, -0.21, -0.02]}, "conductivity_mass_in_electron_masses": {"300 K": [1.8, 1.8, 1.8, 1.9], "600 K": [1.9, 1.9, 1.9, 1.9], "900 K": [2.0, 2.0, 2.0, 2.1]}, "seebeck_mass_in_electron_masses": {"300 K": [5.4, 5.4, 5.5, 5.6], "600 K": [5.2, 5.2, 5.2, 5.1], "900 K": [4.7, 4.7, 4.7, 4.5]}, "highest_power_factor_over_relaxation_time_1e10_W_per_m_K2_s": {"300 K": 31, "600 K": 62, "900 K": 79}, "doping_at_that_power_factor_per_cm3": {"300 K": 1e+21, "600 K": 1e+21, "900 K": 1e+21}, "seebeck_coefficient_at_that_power_factor_microvolt_per_K": {"300 K": 142, "600 K": 207, "900 K": 241}, "gap_of_these_bands_eV": 1.94}, "ground_state": {"method": "r²SCAN", "program": "dft", "energy_above_hull_meV_per_atom": 6, "magnetic_order": "none"}, "notes_on_the_results": {"notes": ["The bands have a gap of 1.94 eV, against a gap of 1.94 eV without spin–orbit coupling.", "Within 0.3 eV of their top, the valence bands have maxima at Γ (one valley, shared by 2 bands) and at Γ (one valley, 0.02 eV lower).", "The highest power factor is sought among the dopings of 10¹⁷ to 10²¹ per cm³ that give the coefficient the carriers' own sign, and leave the Fermi level within 0.5 eV of the gap. At 300, 600 and 900 K it is still rising at one of those limits.", "The remaining notes are on the crystal's structure and ground state.", "The crystal lies 6 meV per atom above another structure of this formula, one from the Materials Project in space group I4/m."]}, "run_times": {"this_property": ["r²SCAN+SOC single point with band energies, 2 runs (10 atoms, 4×4×4 k-mesh): 11 s (bands at 10 k-points) and 14 s (bands at 20 k-points) on 4 vCPUs (AMD EPYC).", "r²SCAN+SOC single point with band energies (10 atoms, 4×4×4 k-mesh, bands at 64 k-points): 11 s on 16 vCPUs (Intel Xeon).", "BoltzTraP2, band interpolation and Boltzmann transport (10 atoms, 9 bands, 66 irreducible k-points): 6 s on 4 vCPUs (AMD EPYC).", "BoltzTraP2, band interpolation and search for valleys (10 atoms, 9 bands, 66 irreducible k-points): 3 s on 4 vCPUs (AMD EPYC).", "Together these used 5.2 vCPU-minutes."]}}